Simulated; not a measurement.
{"step": "W(OH)Cl4* → WCl4* + OH*", "face": "W(110)", "about": "Part of a network of reactions for the thermal atomic layer deposition of W on itself. The slab was cut from the crystal at rev-vdW-DF2's lattice (a = 3.172 Å), and is 6.7 Å thick, with its lowest 50% of atoms held. In rev-vdW-DF2's tests of this slab with Cl, CO and an adatom, a finer k-mesh than the energies' moved an energy of adsorption by up to 0.04 eV (2.1%), a wider cell (where the site was the same) by 0.010 eV (0.5%), and more held layers by 0.02 eV (0.8%), where the percentages are of those energies' mean size.", "method": "Plane-wave PAW DFT in our DFT code. rev-vdW-DF2 made the structures and vibrations, from starts that learned potentials proposed, and r²SCAN+rVV10, optB88-vdW and RPBE are single points on those structures. optB88-vdW is close kin to rev-vdW-DF2, so their agreement shows little, and RPBE has no dispersion, so it binds large fragments too weakly. A star marks what is adsorbed. Each fragment is alone in its cell on a clean face, where a film that grows is crowded and rough. Energies are electronic, with no zero-point energy unless they say so. The slab is W64, with its lowest 32 atoms held, in a cell of 1.14 nm² by 25 Å, with a dipole correction. Its k-mesh is 3×3 for structures and 3×3 for energies, which are extrapolated from a Gaussian smearing of 0.2 eV. Each energy had a search for lower electronic states. rev-vdW-DF2's also tested for a magnet, and the other methods have spin only where it found one. Wavenumbers are with the slab held still, so by the reduced mass the stretch of a bond to one of its atoms is too low, by up to about half where that atom is much the lighter. Reactants and products are each at their lowest found, and apart, from runs that aren't among those timed here. Atoms count as bonded within 1.22 times the sum of their covalent radii plus 0.1 Å, and hollows of different stacking aren't told apart.", "search": "The learned potential PET-MAD began 18 scans and 40 guesses with the bonds half made, and refined the lowest, which it also tried at 24 other places. Another learned potential climbed from 32 copies of the lowest tops. DFT tried 4 of the lowest paths, and a lower one may exist. Moves between sites and conformers are taken to be faster than the step. One calculator jumped between all these structures, which is the likely cause of any warning on its trajectory's energy.", "known_errors": ["Against 15 barriers of small molecules on Ru, Rh, Ir and NiAl, derived from measurements (three are those of functionals that match molecular beams, one of them RPBE), the mean absolute error was 0.41 eV (46% of the mean size) in rev-vdW-DF2, 0.50 (55%) in r²SCAN+rVV10, 0.35 (39%) in optB88-vdW and 0.16 (18%) in RPBE. On average rev-vdW-DF2 put the 7 from the gas 0.56 eV (77%) too low, the 5 splittings on the surface 0.29 eV (31%) too low and the 3 recombinations 0.28 eV (22%) too high. In rev-vdW-DF2, 29 differences between them of over 0.2 eV (0.87 on average) were 58% off, and 86% had the right sign. So rev-vdW-DF2 missed our pass mark (0.2 eV and 25%, with differences under 50% off and 85% right in sign). RPBE met it. Trends between faces are barely tested. No measured case had a halogen, a precursor or a large ligand, or was on Mo or a silicide.", "In all 26 whole reactions that were checked against tabulated enthalpies (of metal halides, carbonyls and RuO₄), all four methods put the way from the gaseous precursor to the film too far uphill, by a mean 1.6 to 1.9 eV a molecule (47% to 57% of the mean size). Their spread doesn't show this error, and how it's shared among the steps is unknown.", "A random 162 steps were searched again on PET-MAD alone, about three times as hard and from another seed. In rev-vdW-DF2 its top was over 0.1 eV lower (about 14% of a typical barrier) in 24, and that much higher in 11. Only 10 of the lower ones were converged saddles that lead to the products, and those were at most 0.5 eV lower.", "As a test of the program alone, VASP made r²SCAN+rVV10 single points on the same structures for 1099 steps of smaller fragments without spin. Its barriers differed from our DFT code's by a mean 0.004 eV (0.6% of their mean size), and by at most 0.03."], "outcome": "The top is a saddle that was converged on DFT's forces, with a negative curvature along its mode. DFT relaxations from its two sides gave the structures before and after it. Those could stop at 0.05 eV/Å, so either may be a shelf and no true minimum.", "top_above_the_reactants_eV": {"rev-vdW-DF2": 0.15, "r²SCAN+rVV10": 0.14, "optB88-vdW": 0.15, "RPBE": 0.15, "range": "0.01 eV, 7% of their mean size (0.01 eV without RPBE)"}, "reaction_energy_eV": {"rev-vdW-DF2": -0.52, "r²SCAN+rVV10": -0.63, "optB88-vdW": -0.47, "RPBE": -0.32, "range": "0.31 eV, 64% of their mean size (0.16 eV without RPBE)", "signs": "agree"}, "rates": {"about": "By transition-state theory, at kT/h over the highest in free energy of the top and the two sides, with no tunnelling, diffusion or count of equivalent paths. Where two fragments meet, a constant is per site, and is to be multiplied by both coverages. The adsorbate's atoms vibrate harmonically on a rigid slab, with imaginary modes and those under 50 cm⁻¹ raised to that, which understates the entropy of what is loosely bound.", "°C": [200, 300, 400], "forward": {"rev-vdW-DF2_zero_point_change_to_the_top_eV": -0.04, "rev-vdW-DF2_prefactor_over_the_top_at_300_°C_per_s": "7.2e+12", "log10_rate_constant_per_s": {"rev-vdW-DF2": [11.6, 11.8, 12.0], "r²SCAN+rVV10": [11.7, 12.0, 12.1], "optB88-vdW": [11.6, 11.9, 12.1], "RPBE": [11.6, 11.9, 12.0], "range": [0.1, 0.2, 0.1], "range_without_RPBE": [0.1, 0.2, 0.1]}}, "backward": {"rev-vdW-DF2_zero_point_change_to_the_top_eV": -0.01, "rev-vdW-DF2_prefactor_over_the_top_at_300_°C_per_s": "3.5e+12", "log10_rate_constant_per_s": {"rev-vdW-DF2": [5.5, 6.7, 7.6], "r²SCAN+rVV10": [4.4, 5.8, 6.8], "optB88-vdW": [6.0, 7.1, 8.0], "RPBE": [7.6, 8.5, 9.1], "range": [3.2, 2.7, 2.3], "range_without_RPBE": [1.6, 1.3, 1.2]}}}, "in_rev-vdW-DF2": {"apart": {"W(OH)Cl4*": "W to 4 W; Cl to 1 W (×3); O to 2 W", "WCl4*": "W to 4 W; Cl to 1 W (×3); Cl to 2 W", "OH*": "O to 3 W"}, "along_the_path": {"before": {"eV_against_the_top_on_the_structures_mesh": -0.16, "parting_W1–O6_Å": 2.26, "bonded": "W to 4 W; Cl to 1 W (×3); O to 2 W"}, "top": {"eV_against_the_top_on_the_structures_mesh": 0.0, "parting_W1–O6_Å": 2.79, "bonded": "W to 4 W; Cl to 1 W (×3); O to 2 W"}, "after": {"eV_against_the_top_on_the_structures_mesh": -0.56, "parting_W1–O6_Å": 3.36, "bonded": "W to 4 W; Cl to 1 W (×3); O to 3 W"}}, "at_the_top": {"bonds_to_the_slab_Å": {"W1–W(s)": [2.58, 2.86, 3.03, 3.09], "Cl2–W(s)": [2.48], "Cl3–W(s)": [2.45], "Cl4–W(s)": [2.49], "O6–W(s)": [2.08, 2.2]}, "own_bonds_Å": {"W1–Cl2": 2.42, "W1–Cl3": 2.47, "W1–Cl4": 2.4, "W1–Cl5": 2.35, "O6–H7": 0.98}, "bader_charge_e": -1.58, "bader_charges_e": {"W1": 1.15, "Cl2": -0.53, "Cl3": -0.54, "Cl4": -0.53, "Cl5": -0.54, "O6": -1.18, "H7": 0.58}, "work_function_eV": {"clean": 5.02, "with_it": 5.14}, "d_band_centre_of_the_bonded_atoms_when_clean_eV": 0.0, "largest_move_of_a_slab_atom_Å": 0.13, "wavenumbers_cm-1": "96i 55 56 69 92 121 140 146 155 196 218 219 271 275 283 287 316 391 480 730 3504", "structure_Å": "W1 0.00 0.00 2.23; Cl2 -2.02 1.28 2.57; Cl3 1.88 -1.57 2.55; Cl4 -1.30 -2.00 2.50; Cl5 0.89 1.03 4.14; O6 0.58 2.67 1.63; H7 1.27 2.85 2.31; W(s) 1.64 -1.43 0.12; W(s) 0.83 1.15 0.06; W(s) -1.10 -1.52 0.07; W(s) -1.97 1.06 0.10; W(s) -0.18 3.76 0.04"}}, "run_times": ["a search for a fragment's poses with the learned potential PET-MAD (71 atoms): 413 s on 16 vCPUs (AMD EPYC).", "a search for a step's saddles with the learned potential PET-MAD (71 atoms): 1,006 s on 16 vCPUs (AMD EPYC).", "rev-vdW-DF2 search for a saddle and its ends in our DFT code, with the learned potential PET-MAD choosing the steps, 2 runs (71 atoms): 743 to 1,172 s each on 16 vCPUs (AMD EPYC).", "rev-vdW-DF2 relaxation of a slab in our DFT code (64 atoms): 78 s on 16 vCPUs (Intel Xeon).", "rev-vdW-DF2 single point on a slab in our DFT code, with a search for lower electronic states, 3 runs (64 to 71 atoms): 122 to 1,878 s each on 16 vCPUs (AMD EPYC, Intel Xeon).", "r²SCAN+rVV10 single point on a slab in our DFT code, with a search for lower electronic states, 2 runs (64 to 71 atoms): 151 to 188 s each on 16 vCPUs (AMD EPYC, Intel Xeon).", "optB88-vdW single point on a slab in our DFT code, with a search for lower electronic states, 2 runs (64 to 71 atoms): 45 to 57 s each on 16 vCPUs (AMD EPYC).", "RPBE single point on a slab in our DFT code, with a search for lower electronic states, 2 runs (64 to 71 atoms): 29 to 79 s each on 16 vCPUs (AMD EPYC).", "searches for saddles and their ends with a learned potential, and not DFT (71 atoms): 6 s on one shared H100.", "rev-vdW-DF2 force constants of an adsorbate by finite differences in our DFT code, 2 runs (71 atoms): 571 to 1,311 s each on 16 vCPUs (AMD EPYC, Intel Xeon)."]}